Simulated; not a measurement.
{"formula": "Ni2SnGe", "space_group": "P-6m2", "property": "relaxed structure and formation energy", "method": {"name": "r²SCAN", "program": "dft", "known_error": "On alloys and other crystals with few anions or none in our tests, it missed measured formation enthalpies by 0.05 eV per atom and volumes by 1.5% on average. Its competing phases and elements may have used any of our builds. Put on one zero, their energies agreed within 0.13 meV per atom in nine of ten, but about one magnetic run in fifty ended in another state."}, "notes": ["A learned potential took the relaxation's first steps, and DFT finished it. No distortion of lower symmetry was looked for, except any that an order of spins or orbitals brings, so the crystal may be unstable against one.", "The values with spin–orbit coupling rest on a further run, with no atom moved. All the others leave it out.", "The hull is built from a list of measured and predicted phases of these elements, in the same method. Most of those were relaxed by a learned potential and then loosely by DFT, which in a few left the potential's cell as it was.", "In our tests the cohesive energies of 22 transition metals missed by 0.4 eV per atom on average, and a compound carries its elements' errors in proportion.", "The states at the Fermi level are averaged over about 0.1 eV.", "The formation energy is relative to ferromagnetic fcc Ni, grey Sn and diamond Ge.", "r²SCAN puts grey tin, the reference for Sn, about 0.1 eV per atom too far below white tin, the metal (against the real difference in Mehl et al., arXiv:2010.07168). So a metal's formation energy can be about 0.1 eV too high for each Sn atom, as our fit to measured intermetallics also finds, with a wide scatter. That changes its energy above the hull only where elemental Sn is a competing phase."], "values": {"formation_energy_eV_per_atom": -0.187, "energy_above_hull_meV_per_atom": 49, "cohesive_energy_eV_per_atom": 4.3, "band_gap_eV": 0.0, "states_at_fermi_level_per_eV_per_atom": 0.48, "unenhanced_sommerfeld_coefficient_mJ_per_K2_per_mol_of_atoms": 1.13, "density_g_per_cm3": 8.32, "volume_Å3_per_atom": 15.41, "magnetic_order": "none", "formation_energy_with_spin_orbit_eV_per_atom": -0.186, "band_gap_with_spin_orbit_eV": 0.0, "states_at_fermi_level_with_spin_orbit_per_eV_per_atom": 0.48, "dimensions_of_bonding": 3, "is_polar": false, "nearest_neighbours_Å": {"Ni–Ni": 2.37, "Ni–Ge": 2.48, "Ni–Sn": 2.54}, "neighbours": {"Ni": "2 Ni at 2.37 and 2.62 Å, 3 Ge at 2.48 Å and 3 Sn at 2.54 Å", "Sn": "6 Ni at 2.54 Å [distorted trigonal prism]", "Ge": "6 Ni at 2.48 Å"}, "shortest_distances_of_other_pairs_Å": {"Sn–Ge": 3.31, "Sn–Sn": 3.78, "Ge–Ge": 3.78}, "lowest_mixture_of_other_formulas": [{"formula": "NiGe", "space_group": "Pnma", "share_of_atoms": 0.5, "formation_energy_eV_per_atom": -0.263, "structure_is_from": "the Materials Project"}, {"formula": "NiSn", "space_group": "P6_3/mmc", "share_of_atoms": 0.5, "formation_energy_eV_per_atom": -0.21}], "energy_above_that_mixture_meV_per_atom": 49}, "structure": {"cell": {"a": 3.777, "c": 4.99}, "sites": [["Ni", "2g", 0, 0, 0.263], ["Sn", "1c", "1/3", "2/3", 0], ["Ge", "1f", "2/3", "1/3", 0.5]], "relaxed_in": "r²SCAN", "before_relaxation": {"source": "a calculated one from the Alexandria database", "space_group": "P-6m2", "cell": {"a": 3.821, "c": 5.034}, "sites": [["Ni", "2g", 0, 0, 0.2627], ["Sn", "1c", "1/3", "2/3", 0], ["Ge", "1f", "2/3", "1/3", 0.5]]}}, "notes_on_the_results": {"notes": ["Another structure of this formula, one from Alexandria in space group P2_1/c, lies 19 meV per atom below the crystal. That structure has a formation energy of −0.206 eV per atom and 15.1 Å³ per atom, and is listed with 16 atoms in its primitive cell. On its own mesh of k-points, that structure's gap is zero in r²SCAN.", "No lower state came from starting with parallel or opposed spins."]}, "run_times": {"relaxation_and_ground_state": ["The learned potential PET-OMat, first guess at the structure, which DFT may not use (4 atoms): 8 s on 4 vCPUs (AMD EPYC).", "r²SCAN single point, 11 runs: from 6 s (4 atoms, 180 k-points, spin-polarised) to 22 s (8 atoms, 350 k-points, spin-polarised, light settings) on 4 vCPUs, summing to 2.4 min.", "r²SCAN relaxation (4 atoms, 800 k-points, 6 steps): 13 s on 4 vCPUs (AMD EPYC).", "r²SCAN relaxation (4 atoms, 3,900 k-points, 4 steps): 7 s on 16 vCPUs (AMD EPYC).", "r²SCAN single point with band energies (4 atoms, 968 k-points, bands at 255 k-points): 13 s on 4 vCPUs (AMD EPYC).", "r²SCAN single point with density of states (4 atoms, 2,700 k-points): 22 s on 4 vCPUs (AMD EPYC).", "r²SCAN+SOC single point with density of states (4 atoms, 2,700 k-points): 18 s on 16 vCPUs (AMD EPYC).", "Together these used 20 vCPU-minutes."]}}